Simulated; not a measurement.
{"formula": "Sm2PuN4", "space_group": "Pbam", "property": "refractive index and optical absorption", "method": {"name": "r²SCAN by independent particles, moved to HSE06's gap, without excitons, local fields, phonons or spin–orbit coupling", "program": "our DFT code", "known_error": "We have no test on magnets or with 4f electrons held in the core, and in our tests on 54 other crystals with direct gaps over 1.2 eV, it missed the refractive index measured below the gap by 3% on average."}, "notes": ["Spin–orbit coupling, which is left out, splits a partly filled f shell, and may change the gap and this spectrum markedly.", "The onsets share the error of HSE06's gap. We have no test on such magnets, and in our tests on four magnetic dioxides of actinides HSE06 missed the measured gap by 0.3 eV on average.", "The remaining notes are on the crystal's structure and ground state.", "Sm is calculated as trivalent, with its 4f electrons held in the core, so their moment and levels are left out. Its PAW file is pslibrary's, regenerated with an added f projector that was set by agreement with VASP.", "Sm's empty 4f level may really lie below the conduction band, and narrow the gap.", "A partly filled 5f shell has several states in r²SCAN, and a calculation can end in one that is up to 0.1 eV per atom above the lowest, with another gap and another ranking of the magnetic orders.", "r²SCAN puts the filled 5f levels of plutonium too high and the empty ones too low, so the real gap may be much wider than r²SCAN's.", "With spin–orbit coupling a gap in r²SCAN is usually too narrow, so it needn't be nearer the real one than the gap without.", "The ground state's values with spin–orbit coupling are our DFT code's without it, plus the changes that VASP finds in r²SCAN, since our DFT code can't add it with our PAW files that hold 4f electrons in the core.", "r²SCAN can choose the wrong magnetic order, or give one to a crystal that really has none."], "caution": "The crystal's structure or ground state is in some doubt; see the notes after the results.", "structure": {"cell": {"a": 5.964, "b": 9.647, "c": 3.579}, "sites": [["Sm", "4g", 0.0735, 0.3227, 0], ["Pu", "2b", 0, 0, 0.5], ["N", "4g", 0.2308, 0.0499, 0], ["N", "4h", 0.1324, 0.8126, 0.5]], "relaxed_in": "r²SCAN", "starting_structure": "a calculated one from the Alexandria database"}, "values": {"refractive_index_at_long_wavelengths": 2.97, "electronic_permittivity": 8.82, "refractive_index_at_589_nm": 4.23, "refractive_index_at_589_nm_by_polarisation": {"along a": 3.07, "along b": 3.15, "along c": 6.48}, "birefringence_at_long_wavelengths": 0.395, "birefringence_at_589_nm": 3.416, "abbe_number": null, "onset_of_direct_absorption_at_1_per_μm_eV": 2.07, "onset_above_band_gap_eV": 0.04, "onset_of_direct_absorption_at_10_per_μm_eV": 2.07, "direct_absorption_at_589_nm_per_μm": 19, "efficiency_of_an_ideal_solar_cell_0.5_μm_thick_by_direct_absorption_percent": 20.9}, "ground_state": {"method": "r²SCAN", "program": "our DFT code", "energy_above_hull_meV_per_atom": 0, "magnetic_order_without_4f_moments": "antiferromagnetic"}, "notes_on_the_results": {"notes": ["Every transition is moved up by 1.30 eV, which makes the least direct gap 2.07 eV, as in HSE06. The band gap in HSE06 is 2.03 eV, and without phonons nothing is absorbed between the two.", "The transition across r²SCAN's least direct gap is weak: its Kane energy 2|p|²/m is 0.37 eV, as a mean over polarisations (0.00 along a, 0.00 along b and 1.1 along c). No transition at that point up to 3.0 eV higher has a mean Kane energy of 1 eV. But absorption is strong just above that gap, so the transition across the least direct gap doesn't describe the edge.", "Some polarisation reaches 1 per μm at 2.07 eV, and at 2.47 eV all of them do, a spread of 0.40 eV. By axis, it is first reached at 2.47 eV along a, 2.27 eV along b and 2.07 eV along c.", "Up to 9 eV, the mean ε₂, smoothed by 0.1 eV, has peaks of 9.9 at 2.2 eV and 8.2 at 5.6 eV.", "Light of 589 nm lies above the direct gap, so the index there is the real part of a complex one, which we haven't tested and which can change fast with the wavelength. The mean index doesn't rise from 656 nm to 486, where it is 3.52 and 2.54, so it has no Abbe number.", "The mean indices, the absorption, its onsets and the efficiency are from n and k averaged over the three principal polarisations, whose permittivities are the eigenvalues of the complex tensor. The electronic permittivity is the mean of those eigenvalues in the static limit, and so needn't be the mean index squared. At 589 nm the three polarisations have indices of 3.07, 3.15 and 6.48, and coefficients 4πk/λ of 0.12, 0.27 and 56 per μm. Where the polarisations differ much, a real film or powder can be far from their mean, depending on its grains' size and orientation.", "Sunlight (AM1.5G) offers 13.8 mA/cm² above the band gap of 2.03 eV, of which a film 500 nm thick on a mirror, with no reflection at its front, absorbs 13.1. With only the radiative loss of a perfect absorber with that gap, a film's efficiency would be 20.9%. That is as uncertain as the absorption near the edge.", "The shift exceeds the gap that it corrects, so the strength of the absorption near the edge is uncertain. Where that absorption is strong, the index is uncertain too, even at long wavelengths. In a magnet one shift for all transitions is crude, and those within an ion's own shell, which colour many such crystals, are missing. With Pu, spin–orbit coupling could lower the edge by anything from almost nothing to about 1.2 eV, and no value from this spectrum is corrected for that. If p, d or f levels of Pu form a band edge, spin–orbit coupling mixes them, which can brighten a weak or forbidden transition, though not one that parity forbids, and can shrink the spread between polarisations. The 4f electrons of Sm are held in the core, so every transition from or to them is missing, and the real crystal can absorb light below these onsets. r²SCAN misplaces the f levels of Pu, so the transitions from or to them are unreliable.", "The remaining notes are on the crystal's structure and ground state.", "The ground state's moments on plutonium are the spins alone, without the orbital moments that spin–orbit coupling brings. The real moments on plutonium, and their order, may be quite different, or they may vanish.", "The ground state's band edges weren't searched for again with spin–orbit coupling, so its gap with that may be too wide."]}, "run_times": {"this_property": ["Our DFT code, HSE06 single point with band energies, 2 runs (28 atoms, 24 k-points, bands at 9 k-points, spin-polarised): 36 to 76 min each on 16 vCPUs (Intel Xeon).", "Our DFT code, PBEsol+U single point, 2 runs (28 atoms, 6 k-points, spin-polarised): 37 to 49 s each on 4 vCPUs (Intel Xeon).", "Our DFT code, PBEsol+U search for the lowest filling of the orbitals (28 atoms, 6 k-points, spin-polarised, light settings): 9.1 min on 4 vCPUs (Intel Xeon).", "Our DFT code, r²SCAN single point with independent-particle optics, 2 runs (28 atoms, 96 k-points, spin-polarised): 2.0 min (1 k-point for the optics, 125 empty bands) and 14 min (175 empty bands, k·p interpolation between the k-points) on 16 vCPUs.", "Together these used 35 vCPU-hours."]}}